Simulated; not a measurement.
{"film": "amorphous MgAl₂O₄", "guest": "Co", "method": "Plane-wave PAW DFT in our DFT code, at Γ, in fixed periodic cells with one added atom of the guest. Many starts were proposed by a learned potential, and r²SCAN found every structure here, with a cutoff of 330 eV, coarse grids and a held total spin. Energies are single points at those structures, with a free spin and the program's search for lower electronic states, in r²SCAN, r²SCAN+rVV10 and PBEsol at 570 eV, and in HSE06 and DD-PBE0 at 510 eV. (The cutoffs are smooth, and the program's warnings quote their upper ends, 10% higher.) Another method may prefer another site, spin or path than r²SCAN's. DD-PBE0 is PBE0 with 1/ε∞ of exact exchange, here 0.36. A full shell with a wide gap was tested for a magnetic state only in r²SCAN. There is no spin–orbit coupling, and no thermal or zero-point term. A cell's highest filled and lowest empty Kohn–Sham levels are given where they lie at the guest, shifted for its images, which can put them outside the gap.", "cells": "The film is modelled by 6 periodic cells, with no surface, which were chosen from 8 for a low energy and a wide gap. First the learned potential PET-MAD-S 1.6 quenched them from the melt at a median rate of about 60 K/ps, with springs to keep hot anions from pairing. r²SCAN, in an earlier build of our DFT code, then aged each by keeping whichever of over 100 local disturbances lowered it, and r²SCAN+rVV10 relaxed it to zero stress. This record uses 2 of them.", "check_against_measurements": "We found no measured energy of solution or charge level to check these against. Ten ions' bonds in silica, two silicate glasses and As₂Se₃ were a mean of 3.7% from those in X-ray absorption, and mostly too long, which missed our mark of 3%. The measured ions have compensating charges nearby, which these lack, and six are in a glass of another composition.", "known_errors": "Cells scatter by a median 0.14 eV, and in 10 trials another seed's first search moved the stablest energy by a mean of 0.15 eV (each about 6% of a typical one), and at worst by 0.65 eV. In cells four times as large, 9 energies at charge +1 moved by a mean of 0.02 eV (about 1%), 16 at +2 by 0.10 eV (2%), and 10 at higher charges by 0.25 eV (5%), and at worst by 0.53 eV. About a tenth of charged sites have a potential that is centred away from the guest, and can be further off. VASP's r²SCAN, at the same structures, differed from 21 energies of solution by a mean of 0.04 eV (1.5%). A search twice as hard found a site over 0.1 eV lower for 16 of 81 charges, and ended that much higher for 3. Real films have rarer and deeper sites, and other defects, than a few small cells do, and their density may differ.", "film_alone": {"atoms_in_a_cell": {"Al": 30, "Mg": 15, "O": 60}, "density_g_per_cm3": 3.11, "r²SCAN_permittivity_at_Γ_as_a_median_of_three_cells": {"static": 8.49, "optical": 2.79}, "gap_at_Γ_eV": {"r²SCAN": 4.29, "r²SCAN+rVV10": 4.22, "PBEsol": 3.54, "HSE06": 5.33, "DD-PBE0": 7.17}}, "definitions": "An energy of solution is that of moving one atom from its own crystal (ferromagnetic hcp Co, relaxed in each semilocal method on a dense mesh), or from the vacuum, to the lowest site found in a cell. Any electrons go to or from the middle of that method's gap. A real contact sets another Fermi level, and each eV higher adds the charge × 1 eV, so a negative energy needn't mean that the metal dissolves. A charge is the whole cell's, and needn't be the guest's oxidation state. Its images are corrected by Kumagai and Oba's scheme. Charges from −1 to +3 were tried. A learned potential relaxed over 100 starts in a cell, in its voids and its bonds, and at each charge r²SCAN relaxed the lowest few and some others. In cell 1 r²SCAN also started from low sites found there for Ir and W. In cell 2 r²SCAN also started from low sites found there for Mo, W, Ir and Zn. The guest replaces no atom, so a slow reaction with the film could end lower. A charge has values only if r²SCAN leaves no loose electron, hole or spin in the film in at least half of the cells, though the film's own bonds may take up or give a pair of electrons. A level under 0 or over the gap lies in a band. Two of the film's atoms count as bonded up to 0.33 Å over their covalent radii's sum, unless both are Si, Ge, B or P and they share two or more N, O or C neighbours. A bond is listed as broken or made only if their distance also changes by over 0.5 Å, and a metal's contacts with metals, Si or Ge aren't listed.", "stablest_charge_at_mid-gap": {"r²SCAN": "+2", "r²SCAN+rVV10": "+2", "PBEsol": "+2", "HSE06": "+2", "DD-PBE0": "+2"}, "its_mean_energy_of_solution_eV": {"from_its_crystal": {"r²SCAN": 1.57, "r²SCAN+rVV10": 1.42, "PBEsol": 2.22}, "from_the_free_atom": {"r²SCAN": -3.06, "r²SCAN+rVV10": -3.47, "PBEsol": -3.6, "HSE06": -3.2, "DD-PBE0": -3.55}}, "references'_moments_μB": {"the_free_atom": 3.0, "an_atom_of_its_crystal": {"r²SCAN": 1.8, "r²SCAN+rVV10": 1.7, "PBEsol": 1.6}}, "mean_charge_levels_over_the_valence_edge_eV": {"r²SCAN": {"+3/+2": 0.14, "+2/+1": 2.34, "+1/0": 3.47, "0/−1": 3.62}, "r²SCAN+rVV10": {"+3/+2": 0.14, "+2/+1": 2.34, "+1/0": 3.45, "0/−1": 3.61}, "PBEsol": {"+3/+2": 0.14, "+2/+1": 1.94, "+1/0": 2.75, "0/−1": 3.3}, "HSE06": {"+3/+2": 0.53, "+2/+1": 3.4, "+1/−1": 4.44}, "DD-PBE0": {"+3/+2": 1.41, "+2/+1": 4.73, "+1/−1": 5.61}}, "methods_agree_on": {"the_stablest_charge": true, "the_sign_from_its_crystal": true, "the_sign_from_the_free_atom": true}, "by_charge": {"−1": {"mean_from_its_crystal_eV": {"r²SCAN": 4.56, "r²SCAN+rVV10": 4.5, "PBEsol": 4.9}, "mean_from_the_free_atom_eV": {"r²SCAN": -0.06, "r²SCAN+rVV10": -0.39, "PBEsol": -0.92, "HSE06": 1.08, "DD-PBE0": 1.65}, "r²SCAN_lowest_sites": {"cell 1": {"from_its_crystal_eV": 4.87, "charge_correction_in_that_eV": 0.18, "film's_bonds_changed": {"broken": {"Al–O": 1, "Mg–O": 2}, "made": {"Al–O": 2, "Mg–O": 3}}, "neighbours_Å": "O 2.16, O 2.23, O 2.25, Al 2.44, Al 2.61, Mg 2.65, Mg 2.69", "guest's_Bader_charge_e": -0.55, "cell's_moment_μB": 2.0, "guest's_Hirshfeld_moment_μB": 1.89, "highest_filled_level": {"over_the_film's_valence_edge_eV": 3.01, "share_on_the_guest": 0.55}, "atoms_within_3.6_Å_of_the_guest_xyz": "O 1.18 -1.15 1.39; O -0.70 1.44 1.55; O -1.39 -1.29 1.20; Al 0.30 2.16 -1.09; Al -2.05 0.34 1.55; Al -0.10 -0.04 -2.60; O 1.88 1.85 -0.22; Mg 2.35 0.45 1.14; Mg -1.32 -2.27 -0.55; Al -0.16 -1.59 2.49; O -1.22 -1.54 -2.35; O 0.53 -2.92 -0.83; Al 1.83 -2.47 0.31; O 0.61 1.64 -2.75; O 2.96 -1.37 -0.50; O -1.48 2.95 -1.04; O -3.34 1.03 0.61; Al 0.22 2.25 2.76"}, "cell 2": {"from_its_crystal_eV": 4.25, "charge_correction_in_that_eV": 0.18, "film's_bonds_changed": {"made": {"Mg–O": 1}}, "neighbours_Å": "O 2.15, O 2.17, O 2.26, Al 2.33, O 2.33, Al 2.55", "guest's_Bader_charge_e": -0.52, "cell's_moment_μB": 2.0, "guest's_Hirshfeld_moment_μB": 1.79, "highest_filled_level": {"over_the_film's_valence_edge_eV": 3.22, "share_on_the_guest": 0.34}, "atoms_within_3.6_Å_of_the_guest_xyz": "O -1.77 0.81 0.91; O -0.91 0.61 -1.86; O 1.12 -0.90 -1.75; Al 0.83 -2.15 -0.31; O 0.93 1.21 1.75; Al 0.66 -0.46 2.42; Al -0.58 2.04 1.45; Al -0.67 -1.16 -2.42; Mg 2.23 0.75 -1.62; Mg -2.64 0.75 -0.97; O -1.06 -1.20 2.73; O -0.48 -2.78 -1.52; Al -1.38 -2.49 1.53; O -2.61 -1.98 0.40; Al -2.25 0.28 2.62; O -0.61 3.41 0.45; Al -0.21 1.68 -3.06; O 0.16 -3.32 1.12; Mg 2.90 1.36 1.49; O 3.53 0.38 -0.08"}}}, "0": {"mean_from_its_crystal_eV": {"r²SCAN": 3.09, "r²SCAN+rVV10": 3.01, "PBEsol": 3.37}, "mean_from_the_free_atom_eV": {"r²SCAN": -1.54, "r²SCAN+rVV10": -1.89, "PBEsol": -2.45, "HSE06": -0.66, "DD-PBE0": -0.3}, "r²SCAN_lowest_sites": {"cell 1": {"from_its_crystal_eV": 3.39, "film's_bonds_changed": {"made": {"Mg–O": 1}}, "neighbours_Å": "O 2.05, O 2.14, O 2.24, Al 2.53", "guest's_Bader_charge_e": 0.22, "cell's_moment_μB": 3.0, "guest's_Hirshfeld_moment_μB": 2.23, "atoms_within_3.6_Å_of_the_guest_xyz": "O -0.86 -0.97 1.58; O 0.45 2.09 0.13; O -1.84 -0.83 -0.96; Al 2.35 -0.82 -0.46; Al -0.88 2.28 -1.09; O 2.29 -0.76 1.42; Al -2.09 -1.96 0.69; Al -1.28 -0.49 -2.70; O 1.57 -2.60 -0.38; O -2.39 1.93 0.02; Mg 0.89 -1.83 2.31; Al -3.03 0.38 -0.46; O 2.84 0.92 -0.88; O -1.57 1.30 -2.41; Al 2.20 2.34 -0.15; Al -1.19 0.06 3.00; O 2.02 -1.10 -2.28; Mg -0.16 2.98 1.74; Mg 2.00 0.94 -2.68; O -1.18 1.78 2.89; Al 1.02 -2.62 -2.25"}, "cell 2": {"from_its_crystal_eV": 2.79, "film's_bonds_changed": {"made": {"Mg–O": 1}}, "neighbours_Å": "O 1.97, O 2.06, O 2.19, O 2.29, Al 2.38", "guest's_Bader_charge_e": 0.01, "cell's_moment_μB": 1.0, "guest's_Hirshfeld_moment_μB": 1.34, "highest_filled_level": {"over_the_film's_valence_edge_eV": 2.51, "share_on_the_guest": 0.81}, "atoms_within_3.6_Å_of_the_guest_xyz": "O 1.01 -0.84 -1.47; O -1.68 0.69 0.98; O -1.01 0.59 -1.84; O 0.92 1.05 1.82; Al 0.79 -2.23 -0.23; Al -0.57 1.97 1.53; Al -0.77 -1.19 -2.30; Mg 2.23 0.75 -1.49; Al 0.69 -0.48 2.71; Mg -2.68 0.71 -0.86; O -0.51 -2.80 -1.42; O -0.98 -1.23 2.79; O -2.61 -2.04 0.53; Al -1.42 -2.56 1.68; Al -0.24 1.67 -2.97; O -0.61 3.37 0.57; O 0.16 -3.28 1.22; Al -2.21 0.21 2.72; O 3.51 0.33 0.04; Mg 2.91 1.31 1.62"}}}, "+1": {"mean_from_its_crystal_eV": {"r²SCAN": 1.76, "r²SCAN+rVV10": 1.66, "PBEsol": 2.39}, "mean_from_the_free_atom_eV": {"r²SCAN": -2.86, "r²SCAN+rVV10": -3.23, "PBEsol": -3.43, "HSE06": -2.47, "DD-PBE0": -2.4}, "r²SCAN_lowest_sites": {"cell 1": {"from_its_crystal_eV": 1.77, "charge_correction_in_that_eV": 0.24, "film's_bonds_changed": {"broken": {"Mg–O": 1}}, "neighbours_Å": "O 1.97, O 1.98, O 2.16, Al 2.67", "guest's_Bader_charge_e": 0.67, "cell's_moment_μB": 2.0, "guest's_Hirshfeld_moment_μB": 1.91, "highest_filled_level": {"over_the_film's_valence_edge_eV": 1.76, "share_on_the_guest": 0.88}, "atoms_within_3.6_Å_of_the_guest_xyz": "O 0.50 1.90 -0.12; O -0.81 -1.16 1.38; O -1.63 -0.88 -1.12; O 2.24 -0.80 1.18; Al 2.40 -0.94 -0.67; Al -0.86 2.21 -1.31; Al -2.03 -2.11 0.45; O -2.35 1.84 -0.20; Al -1.13 -0.09 2.78; Al -2.94 0.26 -0.70; Mg 0.94 -1.98 2.11; O 1.77 -1.07 -2.40; O 2.87 0.79 -1.07; O -1.47 1.15 -2.58; Al 2.26 2.23 -0.36; O 1.62 -2.71 -0.58; Mg -0.09 2.85 1.53; Al -1.28 -0.62 -2.95; O -1.10 1.63 2.67"}, "cell 2": {"from_its_crystal_eV": 1.76, "charge_correction_in_that_eV": 0.23, "film's_bonds_changed": "none", "neighbours_Å": "O 2.07, O 2.12, O 2.21, O 2.38", "guest's_Bader_charge_e": 0.74, "cell's_moment_μB": 2.0, "guest's_Hirshfeld_moment_μB": 1.93, "highest_filled_level": {"over_the_film's_valence_edge_eV": 2.38, "share_on_the_guest": 0.92}, "atoms_within_3.6_Å_of_the_guest_xyz": "O 1.83 0.96 -0.02; O -2.11 0.22 -0.06; O 0.33 0.02 2.18; O -0.57 -0.54 -2.25; Al -1.99 0.39 -1.82; Al 1.34 2.69 0.03; Mg 2.31 0.48 1.93; O 0.02 2.91 1.18; Al -0.18 1.81 2.61; Mg -2.67 -1.73 0.19; Al -2.67 1.65 0.89; Al -0.82 -1.09 2.97; Al 2.81 0.71 -1.54; O 2.04 -0.42 -2.56; O -1.91 1.31 2.40; O -1.90 -2.13 1.95; Al -0.73 -2.31 -2.55; O 0.87 3.01 -1.62; O -1.94 2.10 -2.08"}}}, "+2": {"mean_from_its_crystal_eV": {"r²SCAN": 1.57, "r²SCAN+rVV10": 1.42, "PBEsol": 2.22}, "mean_from_the_free_atom_eV": {"r²SCAN": -3.06, "r²SCAN+rVV10": -3.47, "PBEsol": -3.6, "HSE06": -3.2, "DD-PBE0": -3.55}, "r²SCAN_lowest_sites": {"cell 1": {"from_its_crystal_eV": 1.74, "charge_correction_in_that_eV": 0.89, "film's_bonds_changed": {"broken": {"Mg–O": 1}}, "neighbours_Å": "O 1.97, O 2.01, O 2.04, O 2.05", "guest's_Bader_charge_e": 1.28, "cell's_moment_μB": 3.0, "guest's_Hirshfeld_moment_μB": 2.61, "highest_filled_level": {"over_the_film's_valence_edge_eV": -0.27, "share_on_the_guest": 0.83}, "lowest_empty_level": {"over_the_film's_valence_edge_eV": 1.89, "share_on_the_guest": 0.85}, "atoms_within_3.6_Å_of_the_guest_xyz": "O -0.77 -0.89 1.58; O -1.68 -0.69 -0.88; O 0.49 1.97 0.13; O 1.10 -0.60 -1.62; Al 2.49 -0.76 -0.34; O 2.15 -0.52 1.41; Al -0.87 2.44 -1.02; Al -2.05 -1.92 0.75; O -1.44 1.35 -2.28; Al -1.29 -0.41 -2.70; Al -2.97 0.47 -0.44; O -2.32 2.01 0.10; Mg 0.95 -1.77 2.41; O 1.82 -2.57 -0.41; O 2.96 0.95 -0.85; Al -1.12 0.11 3.04; Al 2.27 2.36 -0.10; Al 0.88 -2.49 -2.10; Mg 2.03 1.14 -2.61; Mg -0.01 3.03 1.80"}, "cell 2": {"from_its_crystal_eV": 1.39, "charge_correction_in_that_eV": 0.58, "film's_bonds_changed": {"broken": {"Al–O": 2, "Mg–O": 11}, "made": {"Al–O": 3, "Mg–O": 9}}, "neighbours_Å": "O 1.98, O 1.99, O 2.08, O 2.10", "guest's_Bader_charge_e": 1.29, "cell's_moment_μB": 3.0, "guest's_Hirshfeld_moment_μB": 2.63, "highest_filled_level": {"over_the_film's_valence_edge_eV": 0.28, "share_on_the_guest": 0.82}, "lowest_empty_level": {"over_the_film's_valence_edge_eV": 2.35, "share_on_the_guest": 0.87}, "atoms_within_3.6_Å_of_the_guest_xyz": "O 1.63 -1.12 -0.17; O 1.37 0.98 1.07; O -0.71 0.38 -1.92; O -1.89 -0.52 0.76; O -1.05 1.85 1.79; Al -1.20 2.10 -1.71; Al -2.53 1.25 0.96; Mg -0.93 -1.74 2.24; Al 2.96 0.23 0.66; Al 1.78 -1.69 -1.82; Mg 0.53 2.81 1.10; O 0.10 -2.93 0.98; O 0.14 2.95 -0.90; Al 1.78 -2.15 1.33; O 0.18 -2.44 -1.94; Mg 0.90 0.50 2.98; Mg -1.54 -1.52 -2.58; O 1.03 -1.59 2.83; O -2.53 2.30 -0.53; O 1.83 -0.39 -2.93; Al 0.32 0.24 -3.50"}}}, "+3": {"mean_from_its_crystal_eV": {"r²SCAN": 3.57, "r²SCAN+rVV10": 3.39, "PBEsol": 3.85}, "mean_from_the_free_atom_eV": {"r²SCAN": -1.05, "r²SCAN+rVV10": -1.5, "PBEsol": -1.97, "HSE06": -1.07, "DD-PBE0": -1.38}, "r²SCAN_lowest_sites": {"cell 1": {"from_its_crystal_eV": 3.51, "charge_correction_in_that_eV": 1.55, "film's_bonds_changed": {"broken": {"Mg–O": 5}, "made": {"Mg–O": 5}}, "neighbours_Å": "O 1.89, O 1.93, O 1.95, O 2.06, O 2.48", "guest's_Bader_charge_e": 1.62, "cell's_moment_μB": 4.0, "guest's_Hirshfeld_moment_μB": 2.99, "highest_filled_level": {"over_the_film's_valence_edge_eV": -1.17, "share_on_the_guest": 0.46}, "lowest_empty_level": {"over_the_film's_valence_edge_eV": -0.01, "share_on_the_guest": 0.7}, "atoms_within_3.6_Å_of_the_guest_xyz": "O 0.51 -0.40 -1.77; O -1.07 1.60 -0.02; O 0.97 -0.08 1.69; O -0.81 -1.59 1.02; O 1.98 1.46 -0.26; O -2.01 -0.78 -1.42; Al 0.23 1.35 2.42; Al -2.43 1.00 -1.16; Al 0.57 -1.82 2.28; Mg 2.16 0.69 -2.06; Al -0.86 -0.24 -2.95; Mg 1.13 -2.29 -1.83; O 2.49 -1.97 -0.58; O -1.53 0.94 2.72; O -1.42 1.44 -2.61; O -3.26 0.41 0.37; O 0.74 2.87 1.66; Al -3.17 -1.36 0.00; Mg -1.90 -1.06 2.76; Al 1.60 3.15 0.10; Al 3.30 1.08 0.94"}, "cell 2": {"from_its_crystal_eV": 3.64, "charge_correction_in_that_eV": 1.51, "film's_bonds_changed": {"broken": {"Al–O": 2, "Mg–O": 10}, "made": {"Al–O": 3, "Mg–O": 9}}, "neighbours_Å": "O 1.92, O 1.94, O 1.98, O 2.05, O 2.43", "guest's_Bader_charge_e": 1.58, "cell's_moment_μB": 4.0, "guest's_Hirshfeld_moment_μB": 2.98, "lowest_empty_level": {"over_the_film's_valence_edge_eV": -0.19, "share_on_the_guest": 0.75}, "atoms_within_3.6_Å_of_the_guest_xyz": "O -1.73 -0.60 0.55; O 1.44 0.89 0.93; O 1.61 -1.12 -0.30; O -0.56 0.31 -1.95; O -0.91 1.64 1.54; Al -2.48 1.18 0.78; Al -1.10 2.04 -1.84; Mg 0.64 2.78 0.97; Mg -0.83 -1.91 2.19; O 0.24 2.87 -1.03; Mg 1.00 0.40 2.89; Al 3.06 0.14 0.50; O 0.18 -3.01 0.83; Al 1.84 -2.24 1.18; Al 1.84 -1.75 -1.94; O 0.26 -2.54 -2.07; O 1.13 -1.66 2.68; O -2.45 2.24 -0.68; Mg -1.45 -1.64 -2.70; O -0.95 -0.27 3.38"}}}}, "doubts": ["Some of these results are doubtful; see the notes after them."], "notes_on_the_results": {"doubts": ["At charge 0 in cell 1, the state in PBEsol has a moment of about 1 μB, but the structure was found with 3.", "At charge 0 in cell 1, the program questions the state or energy in PBEsol (changed_orbitals).", "At charge 0 in cell 2, the program questions the state or energy in PBEsol (changed_orbitals)."]}, "run_times": ["the guest's starting places, by geometry alone, 2 runs: 22 to 23 s each on 4 vCPUs (Intel Xeon).", "relaxations with a learned potential, and not DFT, 20 runs (106 atoms): 6 to 44 s each on one shared H100.", "relaxations at each charge, in r²SCAN at the searches' cutoff, in our DFT code, 2 runs (106 atoms): 285 to 324 s each on one H100.", "relaxations at each charge, in r²SCAN at the searches' cutoff, in our DFT code, 10 runs (106 atoms): 391 to 3,236 s each on 4 vCPUs (AMD EPYC 9755).", "relaxations of the film with the guest taken out, in r²SCAN at the searches' cutoff, in our DFT code, 5 runs (105 atoms): 92 to 212 s each on 4 vCPUs (AMD EPYC 9755).", "single points in r²SCAN, with the search for lower states, in our DFT code, 5 runs (105 atoms): 45 to 77 s each on 8 vCPUs (AMD EPYC 9755).", "single points in r²SCAN, then r²SCAN+rVV10, then PBEsol, with the search for lower states, in our DFT code, 12 runs (105 to 106 atoms): 49 to 306 s each on 8 vCPUs (AMD EPYC, AMD EPYC 9755).", "single points in HSE06, then DD-PBE0, with the search for lower states, in our DFT code, 2 runs (105 atoms): 14 to 19 s each on one H200.", "single points in HSE06, then DD-PBE0, with the search for lower states, in our DFT code, 10 runs (106 atoms): 30 to 50 s each on one H100.", "the free atom in r²SCAN, in our DFT code (1 atoms): 367 s on 8 vCPUs (AMD EPYC).", "the free atom in r²SCAN+rVV10, in our DFT code (1 atoms): 169 s on 8 vCPUs (AMD EPYC).", "the free atom in PBEsol, in our DFT code (1 atoms): 37 s on 8 vCPUs (AMD EPYC).", "the free atom in HSE06, in our DFT code (1 atoms): 197 s on 8 vCPUs (AMD EPYC).", "the free atom in DD-PBE0, in our DFT code (1 atoms): 144 s on 8 vCPUs (AMD EPYC).", "the guest's own crystal, relaxed in r²SCAN, in our DFT code (2 atoms): 24 s on 8 vCPUs (AMD EPYC).", "the guest's own crystal, relaxed in r²SCAN+rVV10, in our DFT code (2 atoms): 17 s on 8 vCPUs (AMD EPYC).", "the guest's own crystal, relaxed in PBEsol, in our DFT code (2 atoms): 10 s on 8 vCPUs (AMD EPYC)."]}